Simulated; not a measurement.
{"fragment": "SiCl2F", "formula": "SiCl2F", "face": "Ti₅Si₃(0001)", "about": "Part of a network of reactions for the thermal atomic layer deposition of Ti5Si3 on itself. The slab was cut from the crystal at rev-vdW-DF2's lattice (a = 7.444, c = 5.105 Å), and is 7.7 Å thick, with its lowest 53% of atoms held and Si and Ti outermost. In rev-vdW-DF2 it had the lowest surface energy of 13 endings of 3 low-index faces that aren't polar, each in its smallest cell, at chemical potentials midway between those of the film's equilibria with its two neighbouring solids. It's a magnet in rev-vdW-DF2, with up to 0.3 μB on an atom, and the learned potentials that proposed its structures take no spin. In rev-vdW-DF2's tests of this slab with Cl, CO and an adatom, a finer k-mesh than the energies' moved an energy of adsorption by up to 0.005 eV (0.2%), and more held layers by 0.08 eV (3.8%), where the percentages are of those energies' mean size. The moments lie in the slab's held underside, and the calculated crystal has none. They vary by a few μB a cell with the method and the k-mesh, at little cost in energy. r²SCAN+rVV10 would make the clean slab a stronger magnet, and 10 meV an atom lower than without spin, but that state isn't used.", "method": "Plane-wave PAW DFT. rev-vdW-DF2 made the structures and vibrations, from starts that learned potentials proposed, and r²SCAN+rVV10, optB88-vdW and RPBE are single points on those structures. optB88-vdW is close kin to rev-vdW-DF2, so their agreement shows little, and RPBE has no dispersion, so it binds large fragments too weakly. A star marks what is adsorbed. Each fragment is alone in its cell on a clean face, where a film that grows is crowded and rough. Energies are electronic, with no zero-point energy unless they say so. The slab is Ti54Si36, with its lowest 48 atoms held, in a cell of 1.44 nm² by 22.5 Å, with a dipole correction. Its k-mesh is 2×2 shifted for structures and 3×3 shifted for energies, which are extrapolated from a Gaussian smearing of 0.2 eV. Each energy had a search for lower electronic states. rev-vdW-DF2's also tested for a magnet, and the other methods have spin only where it found one. Free molecules and solids were relaxed in rev-vdW-DF2 too, in cells and meshes of their own, and each method has one cutoff for them and the slab. Atoms count as bonded within 1.22 times the sum of their covalent radii plus 0.1 Å, and hollows of different stacking aren't told apart. Wavenumbers are with the slab held still, so by the reduced mass the stretch of a bond to one of its atoms is too low, by up to about half where that atom is much the lighter.", "search": "The learned potential PET-MAD relaxed 112 starts, which were made by docking it at random sites. It then tried 64 changes to the lowest. Another learned potential relaxed 144 more starts. DFT relaxed 3 of the proposed structures.", "known_errors": ["Against 9 binding energies of H, O and small molecules on Ru, Rh and Ir, derived from measurements, the mean absolute error was 0.33 eV (29% of the mean size) in rev-vdW-DF2, 0.49 (43%) in r²SCAN+rVV10, 0.33 (29%) in optB88-vdW and 0.29 (25%) in RPBE. In rev-vdW-DF2, all of them were too strong. RPBE's error is mostly that of NH₃ and two alkanes, which it binds too weakly or not at all. In rev-vdW-DF2, 7 differences between them of over 0.2 eV (0.61 on average) were 25% off, and 100% had the right sign. So rev-vdW-DF2 missed our pass mark (0.2 eV and 25%, with differences under 50% off and 85% right in sign). Trends between faces are barely tested. No measured case had a halogen, a precursor or a large ligand, or was on Mo or a compound.", "A random 75 early fragments were searched again, about three times as hard and from another seed. In rev-vdW-DF2 that found a state over 0.1 eV lower (3% of a mean formation energy) in 6 of them, by at most 0.8 eV. The larger ones among them had had about 50 to 65 starts on PET-MAD, where later ones have 112."], "first_starts_that_became_something_else_on_PET-MAD": {"SiClF* + Cl*": 18, "SiCl2* + F*": 3, "2 Cl* + F* + Si*": 1, "SiF* + 2 Cl*": 1}, "formation_energy_eV": {"reaction": "HF(g) + SiH4(g) + 2 HCl(g) → SiCl2F* + 3.5 H2(g)", "rev-vdW-DF2": -5.2, "r²SCAN+rVV10": -5.43, "optB88-vdW": -5.26, "RPBE": -3.87, "range": "1.56 eV, 32% of their mean size (0.23 eV without RPBE)", "signs": "agree"}, "in_rev-vdW-DF2": {"bonded": "Si to 3 Ti; Cl to 1 Ti (×2)", "bonds_to_the_slab_Å": {"Si2–Ti(s)": [2.6, 2.6, 2.62], "Cl3–Ti(s)": [2.65], "Cl4–Ti(s)": [2.65]}, "own_bonds_Å": {"F1–Si2": 1.64, "Si2–Cl3": 2.15, "Si2–Cl4": 2.15}, "bader_charge_e": -0.89, "bader_charges_e": {"F1": -0.86, "Si2": 1.42, "Cl3": -0.72, "Cl4": -0.72}, "work_function_eV": {"clean": 4.54, "with_it": 4.69}, "d_band_centre_of_the_bonded_atoms_when_clean_eV": 0.95, "moment_of_the_cell_μB": {"clean": 2.07, "with_it": 2.2}, "largest_move_of_a_slab_atom_Å": 0.12, "wavenumbers_cm-1": "51 84 94 127 143 148 168 212 279 416 439 758", "poses_and_their_eV_above_it_on_the_structures_mesh": [["Si to 3 Ti; Cl to 1 Ti (×2)", 0.0], ["Si to 3 Si and 3 Ti; Cl to 1 Ti (×2)", 0.68]], "structure_Å": "F1 0.00 0.00 2.44; Si2 1.26 -0.73 1.68; Cl3 2.97 0.23 2.57; Cl4 1.29 -2.69 2.57; Ti(s) 1.28 -2.64 -0.09; Ti(s) -0.33 0.19 -0.19; Ti(s) 2.92 0.21 -0.09"}, "doubts": ["Some of these results are doubtful; see the notes after them."], "notes_on_the_results": {"doubts": ["It has no spin in r²SCAN+rVV10, which would make the slab a stronger magnet. Its energy includes rev-vdW-DF2's change with spin less the clean slab's, of -0.01 eV.", "It had the program's warning on its electronic state: unconfirmed state."]}, "run_times": ["a search for a fragment's poses with the learned potential PET-MAD (94 atoms): 454 s on 16 vCPUs (AMD EPYC).", "relaxations with a learned potential, and not DFT (94 atoms): 21 s on one shared H100.", "rev-vdW-DF2 relaxation of a slab, 4 runs (90 to 94 atoms): 360 to 1,795 s each on 16 vCPUs (AMD EPYC, Intel Xeon).", "rev-vdW-DF2 single point on a slab, with a search for lower electronic states, 5 runs (90 to 94 atoms): 62 to 2,971 s each on 16 vCPUs (AMD EPYC, Intel Xeon).", "r²SCAN+rVV10 single point on a slab, with a search for lower electronic states, 2 runs (90 to 94 atoms): 187 to 497 s each on 16 vCPUs (AMD EPYC, Intel Xeon).", "optB88-vdW single point on a slab, with a search for lower electronic states, 2 runs (90 to 94 atoms): 1,603 to 2,796 s each on 16 vCPUs (Intel Xeon).", "RPBE single point on a slab, with a search for lower electronic states, 2 runs (90 to 94 atoms): 799 to 4,369 s each on 16 vCPUs (AMD EPYC, Intel Xeon).", "rev-vdW-DF2 force constants of an adsorbate by finite differences in the DFT code (94 atoms): 3,064 s on 16 vCPUs (Intel Xeon)."]}